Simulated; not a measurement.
{"material": "amorphous SiO₂/largely crystalline HfO₂ with an oxide layer of 75% B and 25% Sm", "family": "dipole layers between amorphous silica and largely crystalline hafnia", "design": {"dopant": "Sm", "codopant": "B", "share": 75}, "added_cations_1e14_per_cm2": {"B": 5.44, "Sm": 1.81}, "method": "Learned potentials made this structure. NEP89 quenched the two films, and PET-MAD relaxed them, and then, with every mass set to 25 u, melted the middle of the stack at 5000 K, held it at 3200 K for 4.5 ps, cooled it to 1400 K in 9 ps and then to 100 K, and relaxed it. r²SCAN in our DFT code at 500 eV (PAW, Γ point, dipole correction) then relaxed it for up to 12 steps, towards 0.12 eV/Å. Atoms tagged 0 stayed where the potentials put them, and those tagged 2 moved as one body. The undoped stacks' and crystalline oxides' values were calculated beforehand in our DFT code, with the same PAW files. A threshold shift is the vacuum step of a blank, which is the same stack with a layer of HfO₂, less this stack's. The learned potential is poor for open 4f shells, so it melted Y in place of Sm, and only the DFT relaxation tells the two apart. There Sm is trivalent, with its 4f electrons held in the core, so their levels are left out of the gap.", "check_against_measurements": "This method missed its check: for six elements, differences between mean shifts were 0.32 V off, where 0.25 was allowed and predicting no change gives 0.44. That supports a large change's direction, and not its size. The other quantities are unchecked. No measured shift was compared for B. No measured shift was compared for Sm.", "limits": "There is no silicon channel, gate metal or fixed charge, and the layer was put at the interface by hand. The potentials have no explicit long-range electrostatics. PET-MAD's energies favour large dipoles more than r²SCAN's do, so it probably exaggerates differences between layers. The slab's free faces can set its gap. The melt's height is fixed by an assumed volume for each oxide, which the added thickness mostly repeats.", "note": "This is one small glass. Its step scatters from glass to glass by 0.6 to 1.2 V, depending on the layer, so only the mean of many is a prediction. A state's shares are as our DFT code divides it among the atoms, and another division would give other shares.", "caution": "Some of these results are doubtful; see the notes after them.", "zero_of_the_shifts": "The blank only adds HfO₂ to HfO₂, which should shift nothing, yet its vacuum step lies 0.26 ± 0.05 V from that of the stack with no layer, for an unknown cause. So the zero of these shifts is unsure by about that much, and those from the blank were mostly more negative than the measured ones. This layer's mean shift is negative from the blank and positive from the stack with no layer, so the calculation doesn't show which way it moves a threshold.", "threshold_shift_of_all_cells_V": {"mean": -0.208, "standard_error": 0.078, "cells": 127, "mean_from_the_stack_with_no_layer": 0.052}, "r2SCAN": {"vacuum_step_hafnia_less_silica_eV": -3.279, "slab_gap_eV": 2.749, "highest_filled_state_shares": {"O": 0.96, "Si": 0.04, "Hf": 0.0, "B": 0.0, "Sm": 0.0}, "lowest_empty_state_shares": {"O": 0.41, "Si": 0.0, "Hf": 0.59, "B": 0.0, "Sm": 0.0}, "threshold_shift_V": 1.352, "largest_force_left_eV_per_angstrom": 0.112, "dopants": {"B": {"effective_coordination_number": 3.1, "oxygen_bond_angstrom": 1.392, "share_of_its_oxygens_on_Si": 0.12, "share_of_its_oxygens_on_Hf": 0.62}, "Sm": {"effective_coordination_number": 4.33, "oxygen_bond_angstrom": 2.268, "share_of_its_oxygens_on_Si": 0.25, "share_of_its_oxygens_on_Hf": 0.62}}, "Si_O_Si_bridges": 46, "oxygens_on_one_Si": 5, "O_O_bonds": 0}, "structure_from_the_learned_potentials": {"cell_angstrom": [10.5, 10.5, 29.0], "elements": "O O O O Si O O Si Si Si O O Si O O O O Si Si O O O O O Si Si O Si O O O O O Si Si Si O Si Si Si Si O O O O O O Si O O O O O O O O O O Si Si Si O O Si O O Si O O O Si O O O O O Hf O O Hf O O O O Hf O O O O O O O Hf O Hf O Hf O O Hf O O Hf Hf Hf Hf O Hf Hf O O Hf O O Hf O O O O O O Hf Hf O Hf O O O O O Hf Hf Hf O O Hf O Hf O O Hf O O O O O B O B B B O O O O B O Sm O O O B Sm O", "tags": "10110100000110001001000101100101011111111000110110010101111011101001000121111222212212211111221112221112111221121212212121112112121222221221122211111111111111111111", "positions_angstrom": [[2.083, 6.127, 10.586], [8.428, 9.501, 7.447], [1.335, 2.578, 9.529], [10.282, 6.985, 12.33], [6.46, 1.243, 5.971], [7.774, 6.8, 11.529], [7.334, 5.438, 5.688], [0.918, 10.482, 6.485], [5.293, 10.36, 8.215], [8.407, 6.592, 6.146], [3.147, 2.494, 6.054], [8.915, 4.682, 12.458], [7.584, 8.414, 11.316], [2.041, 4.934, 6.024], [6.105, 4.55, 7.937], [6.341, 0.931, 7.563], [5.12, 10.262, 9.787], [0.314, 2.493, 8.298], [7.405, 8.448, 8.143], [1.91, 10.076, 10.011], [0.814, 1.424, 7.207], [8.409, 8.034, 5.316], [5.873, 8.886, 7.754], [4.589, 5.25, 10.131], [0.693, 5.272, 6.892], [5.092, 10.134, 11.392], [3.926, 1.509, 15.007], [3.574, 0.929, 6.099], [9.287, 2.164, 8.691], [5.438, 2.763, 9.7], [3.861, 0.274, 7.575], [3.622, 9.738, 11.923], [2.281, 0.068, 5.587], [0.592, 9.51, 9.27], [10.205, 8.54, 12.768], [10.136, 3.972, 13.263], [9.805, 2.595, 14.054], [0.781, 6.464, 9.669], [9.207, 1.375, 10.128], [9.203, 6.008, 11.588], [2.124, 10.286, 11.601], [7.872, 6.982, 7.638], [10.147, 10.115, 5.536], [5.003, 0.852, 5.301], [5.461, 1.12, 11.891], [0.342, 8.01, 9.801], [0.218, 3.897, 7.556], [6.294, 2.223, 11.0], [2.031, 1.345, 11.961], [9.927, 5.966, 6.121], [1.153, 6.205, 8.119], [6.178, 9.008, 11.864], [7.592, 0.254, 5.31], [1.011, 9.394, 12.397], [3.555, 4.084, 8.064], [7.64, 1.406, 10.544], [2.897, 3.562, 11.108], [6.53, 3.438, 12.001], [1.347, 2.655, 11.2], [6.264, 4.364, 6.306], [3.249, 5.11, 11.071], [9.816, 10.393, 9.726], [9.945, 5.653, 10.177], [4.898, 4.13, 8.978], [10.164, 2.024, 11.238], [6.743, 2.852, 5.856], [3.355, 4.049, 6.439], [0.903, 3.833, 12.29], [0.94, 9.397, 7.689], [4.732, 4.597, 5.75], [8.635, 9.6, 5.838], [7.6, 8.611, 9.725], [4.516, 9.541, 21.884], [2.544, 5.461, 17.63], [8.163, 9.532, 18.14], [6.806, 5.781, 14.751], [6.748, 6.997, 16.164], [7.285, 0.795, 23.644], [1.988, 9.54, 21.678], [0.745, 2.542, 23.266], [7.285, 7.797, 23.655], [4.233, 7.69, 13.726], [7.285, 4.29, 23.65], [4.842, 4.296, 23.692], [0.485, 2.117, 15.523], [4.842, 7.79, 23.695], [4.521, 2.544, 21.879], [8.413, 7.741, 19.981], [8.265, 0.741, 20.087], [8.321, 4.346, 20.084], [5.872, 7.835, 19.602], [9.876, 0.909, 16.556], [5.99, 2.542, 23.272], [9.764, 9.541, 21.887], [9.631, 4.395, 18.444], [0.11, 5.021, 14.409], [7.109, 2.539, 19.626], [4.843, 0.794, 23.695], [7.236, 6.05, 21.695], [5.989, 9.541, 23.276], [5.943, 4.107, 19.227], [2.726, 7.773, 19.871], [9.592, 0.56, 18.4], [0.74, 6.042, 23.268], [2.185, 2.581, 19.611], [2.15, 9.666, 19.403], [0.257, 7.128, 16.315], [3.402, 7.792, 22.164], [5.985, 6.043, 23.276], [8.604, 2.539, 18.295], [0.895, 1.062, 19.223], [8.649, 7.794, 22.177], [3.325, 0.834, 20.142], [7.235, 9.543, 21.691], [6.831, 6.053, 19.456], [4.519, 6.044, 21.876], [10.098, 4.296, 23.697], [4.66, 3.705, 15.389], [2.038, 7.795, 23.642], [3.765, 2.195, 18.28], [9.765, 6.045, 21.883], [1.96, 5.907, 19.514], [6.844, 9.51, 19.64], [0.736, 3.974, 19.558], [3.405, 4.293, 22.16], [2.77, 6.114, 14.685], [5.482, 8.385, 15.601], [1.992, 2.544, 21.678], [3.254, 4.353, 20.017], [2.039, 4.289, 23.635], [1.362, 5.38, 15.832], [3.407, 0.792, 22.161], [8.653, 4.294, 22.175], [10.098, 0.793, 23.695], [9.768, 2.546, 21.883], [0.744, 9.54, 23.268], [0.333, 9.209, 18.544], [8.656, 0.793, 22.172], [2.038, 0.79, 23.632], [2.331, 3.291, 15.536], [9.438, 7.772, 18.162], [1.989, 6.048, 21.682], [10.096, 7.79, 23.699], [7.241, 2.548, 21.689], [3.635, 10.211, 18.193], [3.586, 9.661, 14.868], [9.86, 7.82, 15.51], [8.818, 9.123, 12.127], [4.431, 8.614, 14.765], [4.206, 0.873, 18.804], [3.607, 2.812, 15.267], [5.676, 0.83, 19.182], [5.696, 6.099, 17.614], [8.227, 5.986, 17.92], [1.741, 0.62, 15.152], [3.063, 0.414, 15.018], [10.135, 8.486, 14.39], [5.689, 4.516, 13.507], [8.621, 7.93, 16.144], [0.105, 6.284, 18.897], [3.83, 5.652, 12.585], [3.528, 6.545, 13.663], [4.429, 4.322, 17.592], [0.153, 3.839, 16.811]]}, "structure_after_r2SCAN": {"cell_angstrom": [10.5, 10.5, 29.0], "elements": "O O O O Si O O Si Si Si O O Si O O O O Si Si O O O O O Si Si O Si O O O O O Si Si Si O Si Si Si Si O O O O O O Si O O O O O O O O O O Si Si Si O O Si O O Si O O O Si O O O O O Hf O O Hf O O O O Hf O O O O O O O Hf O Hf O Hf O O Hf O O Hf Hf Hf Hf O Hf Hf O O Hf O O Hf O O O O O O Hf Hf O Hf O O O O O Hf Hf Hf O O Hf O Hf O O Hf O O O O O B O B B B O O O O B O Sm O O O B Sm O", "tags": "10110100000110001001000101100101011111111000110110010101111011101001000121111222212212211111221112221112111221121212212121112112121222221221122211111111111111111111", "positions_angstrom": [[2.026, 6.12, 10.573], [8.428, 9.501, 7.447], [1.307, 2.581, 9.555], [10.246, 6.973, 12.376], [6.46, 1.243, 5.971], [7.731, 6.797, 11.574], [7.334, 5.438, 5.688], [0.918, 10.482, 6.485], [5.293, 10.36, 8.215], [8.407, 6.592, 6.146], [3.147, 2.494, 6.054], [8.861, 4.705, 12.517], [7.561, 8.421, 11.32], [2.041, 4.934, 6.024], [6.105, 4.55, 7.937], [6.341, 0.931, 7.563], [5.105, 10.255, 9.787], [0.314, 2.493, 8.298], [7.405, 8.448, 8.143], [1.879, 10.026, 10.039], [0.814, 1.424, 7.207], [8.409, 8.034, 5.316], [5.873, 8.886, 7.754], [4.56, 5.214, 10.178], [0.693, 5.272, 6.892], [5.068, 10.139, 11.389], [3.823, 1.589, 14.87], [3.574, 0.929, 6.099], [9.287, 2.164, 8.691], [5.406, 2.75, 9.694], [3.861, 0.274, 7.575], [3.602, 9.749, 11.939], [2.281, 0.068, 5.587], [0.567, 9.494, 9.262], [10.172, 8.532, 12.803], [10.065, 3.943, 13.298], [9.729, 2.576, 14.111], [0.729, 6.459, 9.652], [9.184, 1.358, 10.108], [9.172, 6.01, 11.611], [2.09, 10.263, 11.62], [7.872, 6.982, 7.638], [10.147, 10.115, 5.536], [5.003, 0.852, 5.301], [5.451, 1.122, 11.884], [0.277, 7.996, 9.792], [0.218, 3.897, 7.556], [6.292, 2.189, 10.962], [1.96, 1.319, 11.98], [9.927, 5.966, 6.121], [1.153, 6.205, 8.119], [6.153, 9.007, 11.87], [7.592, 0.254, 5.31], [1.002, 9.361, 12.456], [3.555, 4.084, 8.064], [7.611, 1.342, 10.498], [2.832, 3.562, 11.168], [6.608, 3.409, 11.935], [1.286, 2.637, 11.223], [6.264, 4.364, 6.306], [3.176, 5.104, 11.067], [9.804, 10.384, 9.727], [9.905, 5.642, 10.202], [4.898, 4.13, 8.978], [10.106, 2.024, 11.243], [6.743, 2.852, 5.856], [3.355, 4.049, 6.439], [0.836, 3.796, 12.349], [0.94, 9.397, 7.689], [4.732, 4.597, 5.75], [8.635, 9.6, 5.838], [7.608, 8.593, 9.732], [4.364, 9.539, 21.983], [2.438, 5.513, 17.702], [8.062, 9.534, 18.232], [6.775, 5.822, 14.882], [6.66, 7.072, 16.235], [7.132, 0.793, 23.742], [1.835, 9.538, 21.776], [0.592, 2.54, 23.365], [7.132, 7.795, 23.754], [4.126, 7.716, 13.755], [7.132, 4.288, 23.749], [4.689, 4.294, 23.791], [0.413, 2.168, 15.593], [4.689, 7.788, 23.794], [4.368, 2.542, 21.978], [8.286, 7.748, 20.072], [8.143, 0.739, 20.191], [8.202, 4.348, 20.18], [5.755, 7.836, 19.732], [9.848, 0.963, 16.685], [5.837, 2.54, 23.371], [9.611, 9.539, 21.986], [9.528, 4.404, 18.52], [0.026, 4.968, 14.484], [6.993, 2.545, 19.713], [4.69, 0.792, 23.794], [7.084, 6.048, 21.793], [5.836, 9.539, 23.374], [5.846, 4.104, 19.268], [2.609, 7.771, 19.999], [9.492, 0.563, 18.494], [0.587, 6.04, 23.367], [2.071, 2.578, 19.699], [2.038, 9.659, 19.493], [0.145, 7.134, 16.385], [3.249, 7.79, 22.262], [5.832, 6.041, 23.374], [8.503, 2.54, 18.405], [0.779, 1.049, 19.36], [8.496, 7.792, 22.276], [3.209, 0.831, 20.249], [7.082, 9.541, 21.789], [6.723, 6.053, 19.518], [4.366, 6.042, 21.974], [9.945, 4.294, 23.796], [4.58, 3.789, 15.225], [1.886, 7.793, 23.74], [3.638, 2.17, 18.37], [9.612, 6.043, 21.981], [1.854, 5.902, 19.586], [6.734, 9.503, 19.728], [0.632, 3.976, 19.634], [3.252, 4.291, 22.259], [2.618, 6.178, 14.684], [5.346, 8.397, 15.644], [1.839, 2.542, 21.776], [3.127, 4.345, 20.127], [1.886, 4.287, 23.734], [1.266, 5.423, 15.874], [3.254, 0.79, 22.26], [8.5, 4.292, 22.274], [9.946, 0.791, 23.794], [9.615, 2.544, 21.982], [0.591, 9.538, 23.366], [0.231, 9.208, 18.627], [8.503, 0.791, 22.271], [1.886, 0.788, 23.73], [2.284, 3.35, 15.623], [9.345, 7.781, 18.237], [1.836, 6.046, 21.781], [9.943, 7.788, 23.798], [7.088, 2.546, 21.788], [3.539, 10.188, 18.312], [3.514, 9.731, 14.866], [9.767, 7.845, 15.567], [8.794, 9.114, 12.147], [4.322, 8.652, 14.778], [4.099, 0.867, 18.904], [3.533, 2.888, 15.171], [5.562, 0.837, 19.285], [5.623, 6.154, 17.7], [8.144, 5.994, 18.001], [1.667, 0.682, 15.211], [2.981, 0.483, 14.984], [10.057, 8.473, 14.432], [5.73, 4.685, 13.326], [8.535, 7.987, 16.214], [-0.003, 6.298, 19.012], [3.698, 5.714, 12.58], [3.396, 6.586, 13.661], [4.338, 4.315, 17.505], [0.069, 3.87, 16.905]]}, "notes_on_the_results": {"known_limit": "Where our DFT code holds a lanthanide's 4f shell in the core, it uses pslibrary's PAW files with an added f projector. That projector was set by agreement with VASP, so a repeat in VASP isn't wholly independent. "}, "run_times": ["melt and quench of 2 cells with the learned potential PET-MAD, 64 runs (164 atoms): 2,184 to 7,458 s each on 4 vCPUs (AMD EPYC, Intel Xeon).", "r²SCAN relaxation in our DFT code, 128 runs (164 atoms): 127 to 865 s each on 16 vCPUs (AMD EPYC, Intel Xeon).", "HSE06 single point in our DFT code, 4 runs (164 atoms): 640 to 742 s each on 16 vCPUs (AMD EPYC, Intel Xeon)."]}